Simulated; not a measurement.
{"formula": "LiGaPaBr6", "space_group": "P-31c", "property": "band gap", "method": {"name": "HSE06, without phonons or spin–orbit coupling", "program": "dft", "known_error": "We have no test on such magnets, and in our tests on four magnetic dioxides of actinides HSE06 missed the measured gap by 0.3 eV on average."}, "notes": ["The least direct gap is taken within one spin.", "Spin–orbit coupling, which is left out, splits a partly filled f shell, and may change this gap markedly.", "The remaining notes are on the crystal's structure and ground state.", "Few compounds of Pa have been made, so a missing competing phase is likelier than usual.", "A partly filled 5f shell has several states in r²SCAN, and a calculation can end in one that is up to 0.1 eV per atom above the lowest, with another gap and another ranking of the magnetic orders.", "r²SCAN puts the filled 5f levels of protactinium too high and the empty ones too low, so the real gap may be much wider than r²SCAN's, as it was by 1.5 to 2 eV in our tests of three dioxides.", "r²SCAN+rVV10 can choose the wrong magnetic order, or give one to a crystal that really has none."], "caution": "The crystal's structure or ground state is in some doubt; see the notes after the results.", "structure": {"cell": {"a": 7.056, "c": 13.28}, "sites": [["Li", "2c", "1/3", "2/3", 0.25], ["Ga", "2b", 0, 0, 0], ["Pa", "2d", "2/3", "1/3", 0.25], ["Br", "12i", 0.007, 0.3613, 0.1299]], "relaxed_in": "r²SCAN+rVV10", "starting_structure": "a calculated one from the Alexandria database"}, "values": {"band_gap_eV": 3.21, "gap_type": "indirect", "valence_top_at": "Γ", "conduction_bottom_at": "M", "least_direct_gap_eV": 3.29, "least_direct_gap_at": "M", "band_gap_with_spin_orbit_eV": null}, "ground_state": {"method": "r²SCAN+rVV10", "program": "dft", "energy_above_hull_meV_per_atom": 43, "band_gap_eV": 1.22, "band_gap_with_spin_orbit_eV": 0.96, "magnetic_order": "ferromagnetic", "kind_of_order_is_decided_in_this_method": false}, "notes_on_the_results": {"notes": ["Both edges belong to the majority spin.", "HSE06 with spin–orbit coupling isn't set up here for magnets. The change that the coupling makes in r²SCAN+rVV10 would leave a gap of 2.95 eV, but what it does to this partly filled shell there needn't hold in HSE06.", "The remaining notes are on the crystal's structure and ground state.", "The ground state's moments on protactinium are the spins alone, without the orbital moments that spin–orbit coupling brings. The real moments on protactinium, and their order, may be quite different, or they may vanish.", "The magnetic order is undecided, since the lowest states are too close to rank with confidence. The spins lie 7.1 Å or more apart and hardly couple, so they would be paramagnetic at all but the lowest temperatures."]}, "run_times": {"this_property": ["HSE06 single point with band energies (18 atoms, 18 k-points, bands at 3 k-points, spin-polarised): 3.6 min on 16 vCPUs (Intel Xeon).", "HSE06 single point with band energies (18 atoms, 18 k-points, bands at 3 k-points, spin-polarised): 2.9 min on 32 vCPUs (Intel Xeon).", "PBEsol+U single point, 2 runs (18 atoms, 2×2×2 k-mesh, spin-polarised): 15 to 16 s each on 4 vCPUs (Intel Xeon).", "PBEsol+U search for the lowest filling of the orbitals (18 atoms, 2×2×2 k-mesh, spin-polarised, light settings): 11 s on 4 vCPUs (Intel Xeon).", "Together these used 2.5 vCPU-hours."]}}